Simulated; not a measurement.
{"formula": "Gd2PIBr", "space_group": "P3m1", "property": "relaxed structure and formation energy", "method": {"name": "r²SCAN+rVV10", "program": "dft", "known_error": "On layered crystals in our tests, it missed measured formation enthalpies by 0.08 eV per atom and volumes by 1.9% on average. Its competing phases and elements may have used any of our builds. Put on one zero, their energies agreed within 0.13 meV per atom in nine of ten, but about one magnetic run in fifty ended in another state."}, "notes": ["A learned potential took the relaxation's first steps, and DFT finished it. No distortion of lower symmetry was looked for, except any that an order of spins or orbitals brings, so the crystal may be unstable against one.", "The values with spin–orbit coupling rest on a further run, with no atom moved and the spins started along c. All the others leave it out.", "The hull is built from a list of measured and predicted phases of these elements, in the same method. Most of those were relaxed by a learned potential and then loosely by DFT, which in a few left the potential's cell as it was.", "The states at the Fermi level are averaged over about 0.1 eV.", "A label such as Gd1 counts that element's sites, in the structure's order.", "Our list of phases has no other structure of this formula, so none was compared.", "Without a U, r²SCAN+rVV10 can turn an insulating oxide or halide with moments into a metal."], "caution": "Some of these results are doubtful; see the notes after them.", "structure": {"cell": {"a": 4.077, "c": 10.234}, "sites": [["Gd", "1a", 0, 0, 0], ["Gd", "1b", "1/3", "2/3", 0.2985], ["P", "1c", "2/3", "1/3", 0.149], ["I", "1a", 0, 0, 0.501], ["Br", "1b", "1/3", "2/3", 0.8237]], "relaxed_in": "r²SCAN+rVV10", "before_relaxation": {"source": "a calculated one from the Open Quantum Materials Database", "space_group": "P3m1", "cell": {"a": 4.094, "c": 10.661}, "sites": [["Gd", "1a", 0, 0, 0], ["Gd", "1b", "1/3", "2/3", 0.2854], ["P", "1c", "2/3", "1/3", 0.1423], ["I", "1a", 0, 0, 0.4805], ["Br", "1b", "1/3", "2/3", 0.8296]]}}, "values": {"formation_energy_eV_per_atom": -1.856, "energy_above_hull_meV_per_atom": 4, "cohesive_energy_eV_per_atom": 4.87, "band_gap_eV": 0.0, "states_at_fermi_level_per_eV_per_atom": 0.28, "unenhanced_sommerfeld_coefficient_mJ_per_K2_per_mol_of_atoms": 0.65, "density_g_per_cm3": 6.23, "volume_Å3_per_atom": 29.46, "magnetic_order": "antiferromagnetic", "kind_of_order_is_decided_in_this_method": false, "net_moment_μB_per_formula_unit": 0.0, "formation_energy_with_spin_orbit_eV_per_atom": -1.851, "band_gap_with_spin_orbit_eV": 0.0, "states_at_fermi_level_with_spin_orbit_per_eV_per_atom": 0.27, "dimensions_of_bonding": 2, "is_polar": true, "nearest_neighbours_Å": {"Gd–P": 2.8, "Gd–Br": 2.97, "Gd–I": 3.14}, "neighbours": {"Gd1": "3 P at 2.80 Å and 3 Br at 2.97 Å [GdP₃Br₃ octahedron, angles 87 to 93°]", "Gd2": "3 P at 2.81 Å and 3 I at 3.14 Å [GdP₃I₃ octahedron, angles 81 to 93°]", "P": "6 Gd (3 at 2.80 and 3 at 2.81 Å)", "I": "3 Gd at 3.14 Å", "Br": "3 Gd at 2.97 Å"}, "shortest_distances_of_other_pairs_Å": {"Gd–Gd": 3.86}, "lowest_mixture_of_other_formulas": [{"formula": "Gd2PBr2", "space_group": "P-3m1", "share_of_atoms": 0.5, "formation_energy_eV_per_atom": -1.988, "structure_is_by_analogy": true}, {"formula": "Gd2PI2", "space_group": "P-3m1", "share_of_atoms": 0.5, "formation_energy_eV_per_atom": -1.733, "structure_is_by_analogy": true}], "energy_above_that_mixture_meV_per_atom": 4}, "notes_on_the_results": {"notes": ["Through its 3 P and 3 Br, Gd1 shares edges with 9 Gd, and corners with 3 Gd (Gd–P–Gd 180°). Through its 3 P and 3 I, Gd2 shares edges with 9 Gd, and corners with 3 Gd (Gd–P–Gd 180°).", "The strongest bonds, judged by their lengths, form layers, and the shortest contact between those is I–Br at 4.06 Å.", "The formation energy is relative to ferromagnetic hcp Gd, black P (measured enthalpies usually start from red P or else from white P, which lies higher), solid I₂ and solid Br₂.", "The magnetic order is undecided, since the lowest states are too close to rank with confidence.", "Its electrons could fill whole bands, but these overlap the next by at least 1.27 eV.", "r²SCAN+rVV10 can choose the wrong magnetic order in a metal."]}, "run_times": {"relaxation_and_ground_state": ["The learned potential PET-OMat, first guess at the structure, which DFT may not use (5 atoms): 13 s on 4 vCPUs (AMD EPYC).", "r²SCAN+rVV10 single point, 4 runs (5 atoms, spin-polarised): from 9 s (72 k-points) to 35 s (576 k-points, light settings) on 4 vCPUs (Intel Xeon), summing to 1.7 min.", "r²SCAN+rVV10 single point, 9 runs (spin-polarised, light settings): from 12 s (10 atoms, 200 k-points) to 53 s (20 atoms, 144 k-points) on 16 vCPUs (Intel Xeon), summing to 4.1 min.", "r²SCAN+rVV10 relaxation, 5 runs (spin-polarised): from 11 s (5 atoms, 243 k-points, 2 steps) to 2.4 min (10 atoms, 288 k-points, 4 steps) on 16 vCPUs (Intel Xeon), summing to 4.0 min.", "r²SCAN+rVV10 single point with band energies (10 atoms, 288 k-points, bands at 230 k-points, spin-polarised): 71 s on 16 vCPUs (Intel Xeon).", "r²SCAN+rVV10 single point with density of states (10 atoms, 80 k-points, 640-point k-mesh for the density of states, spin-polarised): 25 s on 16 vCPUs (Intel Xeon).", "r²SCAN+rVV10+SOC single point with density of states (10 atoms, 80 k-points, 640-point k-mesh for the density of states): 2.4 min on 16 vCPUs (Intel Xeon).", "Together these used 3.4 vCPU-hours."]}}